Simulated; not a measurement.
{"formula": "K3NiO2", "space_group": "P4_2/mnm", "property": "phonon spectrum", "method": {"name": "harmonic phonons by finite displacements in r²SCAN", "program": "Our DFT code for the forces and phonopy 4.13 for the interpolation, with our own scripts for the force constants and sums", "known_error": "In our tests of r²SCAN, 11 of 136 crystals with a measured structure had an imaginary mode, and in 7 crystals whose lowest mode was at 20i to 73i cm⁻¹, VASP's lay within 9 cm⁻¹ of it."}, "notes": ["The force constants are from frozen waves at 6 distinct wavevectors, on a superlattice that is at least 12 Å across.", "The LO–TO splitting is from Born charges and ε∞ found by perturbation theory in our DFT code with PBEsol+U, on the crystal as relaxed in PBEsol+U, with a U of 6.2 eV on Ni, so the longitudinal modes and the highest frequency are less sure than the rest.", "The optical frequencies at Γ are without the shift of the longitudinal modes.", "The zone's boundary is listed only where a wave doubles the cell.", "The dispersion's lines are in the reciprocal axes of the conventional cell, and run from Γ up to the wave that doubles the primitive cell. A point with * is interpolated, which is least sure for the lowest branches, and can make a real mode imaginary. At ζ = 0 the longitudinal modes have their shift for that direction.", "A negative frequency is an imaginary one.", "The remaining notes are on the crystal's structure and ground state.", "r²SCAN can choose the wrong magnetic order, or give one to a crystal that really has none."], "caution": "Some of these results are doubtful; see the notes after them.", "values": {"has_imaginary_modes": true, "most_imaginary_frequency_cm-1": -25, "most_imaginary_at": "Z", "highest_frequency_cm-1": 723, "optical_frequencies_at_gamma_cm-1": [28, 28, 61, 68, 93, 93, 101, 101, 108, 115, 115, 130, 131, 138, 138, 141, 150, 150, 151, 151, 179, 194, 211, 220, 223, 223, 234, 278, 278, 658, 677, 683, 683], "highest_longitudinal_frequency_at_gamma_cm-1": 720, "frequencies_at_zone_boundary_cm-1": {"Z": [-25, -25, 54, 54, 55, 55, 70, 70, 108, 108, 122, 122, 126, 126, 132, 132, 139, 139, 145, 145, 154, 154, 160, 160, 207, 207, 222, 222, 243, 243, 278, 278, 666, 666, 682, 682], "M": [-8, -8, 49, 49, 82, 82, 84, 84, 85, 85, 95, 95, 110, 110, 135, 135, 148, 148, 158, 158, 162, 162, 169, 169, 185, 185, 200, 200, 223, 223, 287, 287, 677, 677, 690, 690], "R": [25, 25, 48, 48, 74, 74, 97, 97, 108, 108, 118, 118, 129, 129, 139, 139, 144, 144, 146, 146, 160, 160, 175, 175, 189, 189, 208, 208, 218, 218, 282, 282, 660, 660, 706, 706], "X": [35, 35, 35, 35, 60, 60, 93, 93, 116, 116, 116, 116, 119, 119, 136, 136, 139, 139, 155, 155, 162, 162, 169, 169, 195, 195, 205, 205, 219, 219, 284, 284, 659, 659, 716, 716], "A": [40, 40, 43, 43, 80, 80, 85, 85, 86, 86, 100, 100, 116, 116, 136, 136, 140, 140, 143, 143, 159, 159, 184, 184, 196, 196, 199, 199, 222, 222, 286, 286, 673, 673, 687, 687]}, "dispersion_cm-1": {"(ζ, 0, 0)": {"ζ = 0": [0, 0, 0, 28, 51, 61, 68, 93, 93, 101, 101, 108, 115, 115, 130, 131, 138, 141, 142, 150, 151, 151, 173, 179, 194, 211, 220, 223, 234, 238, 278, 295, 658, 677, 683, 720], "ζ = 1/4*": [24, 29, 43, 48, 57, 57, 67, 84, 110, 111, 114, 115, 116, 120, 132, 133, 135, 136, 141, 153, 155, 158, 170, 175, 196, 208, 209, 213, 228, 230, 280, 291, 658, 665, 701, 721], "ζ = 1/2": [35, 35, 35, 35, 60, 60, 93, 93, 116, 116, 116, 116, 119, 119, 136, 136, 139, 139, 155, 155, 162, 162, 169, 169, 195, 195, 205, 205, 219, 219, 284, 284, 659, 659, 716, 716]}, "(ζ, ζ, 0)": {"ζ = 0": [0, 0, 0, 28, 51, 61, 68, 93, 93, 101, 101, 108, 115, 115, 130, 131, 138, 141, 142, 150, 151, 151, 173, 179, 194, 211, 220, 223, 234, 238, 278, 295, 658, 677, 683, 720], "ζ = 1/4*": [25, 28, 38, 49, 51, 53, 87, 94, 100, 102, 111, 116, 119, 120, 131, 132, 137, 140, 149, 158, 159, 162, 168, 181, 190, 204, 205, 208, 208, 229, 282, 290, 659, 677, 688, 721], "ζ = 1/2": [-8, -8, 49, 49, 82, 82, 84, 84, 85, 85, 95, 95, 110, 110, 135, 135, 148, 148, 158, 158, 162, 162, 169, 169, 185, 185, 200, 200, 223, 223, 287, 287, 677, 677, 690, 690]}, "(0, 0, ζ)": {"ζ = 0": [0, 0, 0, 28, 28, 61, 88, 93, 93, 101, 101, 108, 115, 115, 130, 138, 138, 141, 150, 150, 151, 151, 159, 179, 194, 220, 223, 223, 234, 266, 278, 278, 658, 677, 683, 683], "ζ = 1/4*": [-11, -11, 31, 31, 43, 68, 78, 78, 94, 112, 112, 119, 123, 123, 124, 134, 134, 145, 148, 148, 153, 153, 159, 170, 194, 223, 223, 226, 228, 259, 278, 278, 660, 674, 683, 683], "ζ = 1/2": [-25, -25, 54, 54, 55, 55, 70, 70, 108, 108, 122, 122, 126, 126, 132, 132, 139, 139, 145, 145, 154, 154, 160, 160, 207, 207, 222, 222, 243, 243, 278, 278, 666, 666, 682, 682]}}, "density_of_states": {"bin_width_cm-1": 40, "percent_of_modes": [7, 10, 17, 25, 12, 12, 1, 5, 0, 0, 0, 0, 0, 0, 0, 0, 6, 5, 0], "percent_imaginary": 0.4}, "mean_frequency_cm-1": null, "zero_point_energy_meV_per_atom": null, "vibrational_entropy_J_per_K_mol_atoms": null, "isochoric_heat_capacity_J_per_K_mol_atoms": null}, "structure": {"cell": {"a": 6.048, "c": 6.901}, "sites": [["K", "2a", 0, 0, 0], ["K", "4d", 0, 0.5, 0.25], ["Ni", "2b", 0, 0, 0.5], ["O", "4f", 0.2951, 0.2951, 0]], "relaxed_in": "r²SCAN", "starting_structure": "a calculated one from the Materials Project"}, "ground_state": {"method": "r²SCAN", "program": "our DFT code", "energy_above_hull_meV_per_atom": 0, "magnetic_order": "ferromagnetic", "kind_of_order_is_decided_in_this_method": false}, "notes_on_the_results": {"notes": ["There are imaginary modes at 2 of the 6 wavevectors that were calculated. The lowest calculated mode is 25i cm⁻¹ at Z. It has 93% of its kinetic energy on K, and moves the atoms mostly perpendicular to c. K moves furthest. So the crystal would distort at 0 K, unless zero-point motion prevents it. Heat can make such a structure stable, which harmonic phonons can't show.", "The sums over the modes don't count as values, since they need every mode to be real. With every imaginary mode, which is 0.4% of all, taken as a real one of the same size, the sums over the zone give a mean frequency of 200 cm⁻¹, a zero-point energy of 37.1 meV per atom, and at 298 K an entropy of 35.4 and a heat capacity of 22.4 J/(K·mol of atoms). The lowest gap in the spectrum runs from 266 to 278 cm⁻¹.", "The forces are those of its calculated ferromagnetic order at 0 K.", "The remaining notes are on the crystal's structure and ground state.", "The magnetic order is undecided, since the lowest states are too close to rank with confidence.", "The gap depends on the order: in r²SCAN and on the same k-points, another state, with opposed spins and no net moment, has a gap that is 0.09 eV wider.", "Without a U, the gap in r²SCAN of a compound with moments on an open d shell can be several times too narrow."]}, "run_times": {"this_property": ["Our DFT code, r²SCAN single point (12 atoms, 256 k-points, spin-polarised): 37 s on 4 vCPUs (AMD EPYC).", "Our DFT code, r²SCAN single point, 29 runs (spin-polarised): from 54 s (12 atoms, 256 k-points) to 3.4 min (24 atoms, 128 k-points) on 16 vCPUs (AMD EPYC), summing to 70 min.", "Our DFT code, PBEsol+U single point, 2 runs (12 atoms, spin-polarised): 9 s (36 k-points) and 18 s (150 k-points) on 4 vCPUs (AMD EPYC).", "Our DFT code, PBEsol+U relaxation (12 atoms, 36 k-points, spin-polarised, 4 steps): 14 s on 4 vCPUs (AMD EPYC).", "Our DFT code, PBEsol+U single point with band energies, 2 runs (12 atoms, 150 k-points, spin-polarised): 16 s (bands at 3 k-points) and 28 s (bands at 46 k-points) on 4 vCPUs (AMD EPYC).", "Our DFT code, PBEsol+U DFPT permittivity and Born charges with their ground state (12 atoms, 64 k-points, further k-points of its own for the field's response, spin-polarised): 48 s on 16 vCPUs (AMD EPYC).", "phonopy, phonon spectrum and thermal properties from given force constants (12 atoms): 2 s on 4 vCPUs (AMD EPYC).", "phonopy, phonon density of states from given force constants (12 atoms): 1 s on 4 vCPUs (AMD EPYC).", "phonopy, phonon dispersion from given force constants (12 atoms): 2 s on 4 vCPUs (AMD EPYC).", "Together these used 19 vCPU-hours."]}}